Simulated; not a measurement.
{"formula": "Co3Te8", "space_group": "R-3", "property": "magnetic ground state among collinear orders", "method": {"name": "r²SCAN", "program": "dft", "known_error": "On metals of V to Ni other than oxides and halides in our tests, it told rightly whether a magnet has a net moment or is an antiferromagnet in 82 of 96, made strong magnets' net moments 14% too large on average, and gave moments to 13 of 22 that have no magnetic order. Its competing phases and elements may have used any of our builds. Put on one zero, their energies agreed within 0.13 meV per atom in nine of ten, but about one magnetic run in fifty ended in another state."}, "notes": ["The moments are spins alone, and a site's is that within a sphere whose radius is about 0.4 of its atom's shortest bond.", "A label such as Te1 counts that element's sites, in the structure's order.", "The values with spin–orbit coupling rest on a further run, with no atom moved and the spins started along c. All the others leave it out.", "The polarisation is averaged over about 0.1 eV.", "Moments that are too large can reverse the polarisation's sign, as they do in iron.", "In our tests r²SCAN made most magnetic metals' net moments too large, a few by over half. A weak moment can be several times too large, and even a large one may not be real."], "caution": "Some of these results are doubtful; see the notes after them.", "structure": {"cell": {"a": 9.087, "c": 10.841}, "sites": [["Co", "9d", 0.5, 0, 0.5], ["Te", "6c", 0, 0, 0.1329], ["Te", "18f", 0.0041, 0.2599, 0.6255]], "relaxed_in": "r²SCAN", "starting_structure": "a calculated one, made by putting other elements into a structure from the Materials Project or the Crystallography Open Database and relaxing it with the learned potential PET-OMat"}, "values": {"magnetic_order": "ferromagnetic", "kind_of_order_is_decided_in_this_method": false, "net_moment_μB_per_formula_unit": 0.97, "magnetisation_T": 0.044, "site_moments_μB": {"Co": 0.57, "Te1": -0.04, "Te2": -0.05}, "spin_polarisation_at_fermi_level_percent": 88, "with_spin_orbit": {"sizes_of_spin_moments_μB": {"Co": 0.59}, "net_spin_moment_μB_per_formula_unit": 1.0}, "without_it_on_the_same_k_points": {"sizes_of_spin_moments_μB": {"Co": 0.58}, "net_spin_moment_μB_per_formula_unit": 0.98}, "list_of_orders": [{"order": "parallel spins", "energy_meV_per_magnetic_atom": 0}, {"order": "spins opposed in all of the Co–Co pairs at 4.47 Å", "energy_meV_per_magnetic_atom": 5.5}, {"order": "spins opposed in 2/3 of the Co–Co pairs at 4.47 Å", "energy_meV_per_magnetic_atom": 15.8}, {"order": "spins opposed in 1/6 of the Co–Co pairs at 4.47 Å", "energy_meV_per_magnetic_atom": 17.4}]}, "ground_state": {"method": "r²SCAN", "program": "dft", "energy_above_hull_meV_per_atom": 39}, "notes_on_the_results": {"notes": ["By their coarse meshes of k-points, the list's energies can be several meV off.", "The magnetic order is undecided, since the lowest states are too close to rank with confidence. One of them has opposed spins and no net moment, and the values are for another.", "This is the lowest state found from 11 collinear starts. The list's distances and energies, per Co, are from rougher runs with fewer k-points, on the structure relaxed from parallel spins. With the two compared states relaxed and with the full k-points, the best other state lies 3.4 meV per Co higher. The list leaves out the state without moments, which lies at +47.", "It isn't a half-metal: the minority spin has a gap of 0.06 eV, but the Fermi level lies 0.20 eV above it."]}}